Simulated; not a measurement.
{"film": "amorphous InGaZnO₄", "defect": "one added H", "method": "Plane-wave PAW DFT in VASP 6.6.1, with the potentials In_d, Ga_d_GW, Zn, O and H, at 450 eV, in a periodic amorphous cell of about 72 metal atoms, made self-consistent at the one k-point (¼, ¼, ¼). Each run begins with a rough one in PBEsol, which in a charged cell gives a BRMIX warning, as it starts from neutral atoms. Every run is a single point at a structure that r²SCAN relaxed in our DFT code, in a cell that a learned potential had quenched. A defect's structure is a minimum from a search about one site. It needn't be the lowest there, nor its charge the stable one. The cell has one defect for about 100 O, and a uniform background cancels any charge. Its O are matched to the perfect film's by the least movement, which also names any vacant site, and a distance from the defect is from the nearest of that site and its H. r²SCAN and LAK are meta-GGAs, and HSE06 is a screened hybrid. A shift is a core electron's binding energy, as XPS sees it, less its element's mean in the perfect cell. An initial-state shift has no hole, and is that of the depth of r²SCAN's 1s level, for the metals too. A shift with the hole comes from the cost in total energy of taking an electron from one atom's O 1s, In 3d, Ga 2p or Zn 2p shell and out of the cell, while the valence electrons relax, without spin, and the atoms and the other core electrons are held. That cost less the 1s level's depth is set against its mean over eight O, or two atoms of that metal, drawn at random from the perfect cell, and the difference is added to the initial-state shift. A defect's cell is aligned with the perfect one on the levels of the half of the atoms that lie furthest from the defect. The atoms described are any hydroxyl's O, the nearest metal to any H on metal and, where electrons are trapped, the nearby metal or pair of metals whose spheres gain most s electrons in r²SCAN. Beside an H, those must also match the metals that hold the electrons in our DFT code. If that leaves no O or no metal, the most changed one is added, which is that within 4 Å whose 1s level the defect moves most, up or down. In, Ga and Zn count as bonded to O within 2.65, 2.35 and 2.5 Å, and to H within 2.45, 2.2 and 2.25, and H to O within 1.3.", "film's_making": "The film is modelled by 8 cubic, periodic and stoichiometric cells of 168 atoms, with no surface and no hydrogen of their own. A learned potential cooled each from a melt, at 10 K/ps from 1,900 to 700 K, at no pressure. r²SCAN relaxed the cells to zero pressure, though a cube keeps a shear stress of about 1 GPa, and aged them: it put a vacancy (neutral, and +2) or a proton at each O, or a hydride beside each metal atom, relaxed, undid that and relaxed again, and kept any form that was over 0.04 eV lower with no O–O or metal–metal bond. A wider search can still find lower ones. A sputtered or ALD film isn't made so, and its structure may differ.", "known_errors": "An initial-state shift can have the wrong sign beside a defect: in our first 450 or so defects, r²SCAN's hole added 0.4 to 1.0 eV at a hydroxyl, and took 0.3 to 1.0 eV from a metal with trapped electrons, 0.2 ± 0.1 from a hydride's metal and 0.1 ± 0.2 from an O beside a vacancy. Beside a charged defect that was alone, with no free carriers, the shifts would be roughly 0.2 eV higher for each positive charge and lower for each negative one, which can be 100% of them, and that isn't added. The few drawn atoms leave the zero of the shifts with a hole unsure by about 0.04 eV, or 8% of a shift of 0.5 eV. In five defects' cells, a cutoff of 600 eV or four k-points moved r²SCAN's shifts by at most 0.01 eV, or 2% of their mean size. Between gases, such shifts were within about 5% of those of PySCF with all electrons, though each metal had only two or three gases. No larger cell was tried, and no second code has repeated a film.", "lab_check": "Against hydroxyls' measured O 1s shifts in eight crystalline hydroxides and oxyhydroxides, r²SCAN's were 14% (0.16 eV) off on average, mostly too small, which passes our bar of 25%. LAK's and HSE06's were 12% off. In amorphous InGaZnO₄, ZnGa₂O₄ and ZnAl₂O₄, seven separations of O 1s from a metal's line, less the same in that metal's own oxide, were 92% (0.23 eV) off in r²SCAN, which misses that bar, though the sources themselves scatter by 0.1 to 0.3 eV. The shifts of metal–metal bonds in GaSe and InSe had the right sign and were 33% too small, but are too few for a test. No shift at a vacancy or a hydride was checked.", "series": "XPS shifts: added H atoms in amorphous InGaZnO₄", "cell": {"name": "cell 7, site 114", "atoms_with_no_defect": "In24 Ga24 Zn24 O96", "side_Å": 12.85, "film's_density_g/cm³": 5.84}, "charge": "−1", "hydrogen_is": "a hydroxyl", "atoms_within_4_Å_of_the_defect_or_described_below,_by_their_numbers_in_this_cell,_xyz_in_Å": "H 168: 0.00 0.00 0.00; O 137: 0.01 0.27 0.95; O 160: 0.19 -1.04 -1.36; Zn 61: -0.92 -2.09 -0.06; Ga 41: 1.99 0.11 1.21; O 74: 1.98 1.24 -0.61; In 0: -1.68 1.66 1.00; Ga 30: 1.36 0.07 -2.30; O 142: -2.53 -1.12 -0.08; O 114: -2.15 1.35 -1.15; Ga 38: -2.66 -0.33 -1.78; O 87: 1.82 -1.43 2.33; In 22: 1.38 3.10 0.25; O 132: 3.34 -0.86 0.32; O 92: -0.06 2.98 1.78; O 96: 0.07 -3.33 1.02; O 86: 0.54 1.51 -3.16; In 2: 2.19 -2.71 0.64; O 83: 2.40 1.70 2.09; Zn 55: -1.18 2.54 -2.47; In 4: -0.21 -2.55 -2.90; Zn 49: 0.88 1.90 3.27; O 165: -0.38 3.85 -0.79; O 76: -2.49 1.09 2.88; Ga 47: -3.69 3.35 1.08", "about_this_form": ["A wider search in r²SCAN has since found a lower form at this site and charge.", "In r²SCAN this form's highest filled level lies over the conduction edge or within 0.3 eV of it, so in a larger cell the band may take its electrons.", "Its H is bonded as at charge +1, and metals nearby trap the two further electrons. Except in Ga-rich films with no In, such forms nearly always lie over their site's form at +1 in HSE06, even with the Fermi level at the conduction edge.", "The film doesn't go back once this defect is undone, so its changes include a lasting rearrangement."], "atoms": [{"line": "O 1s of atom 137", "is": "a hydroxyl's O", "neighbours_(and_how_many_O_each_metal_has)": "Ga at 2.01 Å (5 O), In at 2.18 Å (4 O); H at 0.986 Å", "from_the_defect_Å": 0.99, "in_the_perfect_film": "Zn at 2.02 Å (4 O), In at 2.09 Å (5 O), In at 2.18 Å (6 O), Ga at 2.27 Å (5 O)", "moved_from_there_Å": 1.08, "initial-state_shift_in_r²SCAN_eV": 0.43, "of_which_the_change_from_the_perfect_film_eV": 0.44, "shift_with_the_hole_eV": {"r²SCAN": 0.87, "LAK": 1.01, "HSE06": 0.88}}, {"line": "In 3d of atom 0", "is": "a metal with a share of the trapped electrons", "neighbours": "O at 2.13, 2.18, 2.22 and 2.23 Å; nearest metal Ga at 2.63 Å", "from_the_defect_Å": 2.56, "in_the_perfect_film": "O at 2.08, 2.09, 2.12, 2.18 and 2.31 Å; nearest metal Ga at 3.21 Å", "moved_from_there_Å": 0.58, "s_electrons_gained_in_r²SCAN": 0.12, "initial-state_shift_in_r²SCAN_eV": 0.04, "of_which_the_change_from_the_perfect_film_eV": 0.03, "shift_with_the_hole_eV": {"r²SCAN": -0.48, "LAK": -0.5, "HSE06": -0.59}}, {"line": "Ga 2p of atom 47", "is": "a metal with a share of the trapped electrons", "neighbours": "O at 1.84, 1.87 and 1.88 Å; nearest metal In at 2.63 Å", "from_the_defect_Å": 5.1, "in_the_perfect_film": "O at 1.79, 1.82, 1.85 and 1.89 Å; nearest metal Zn at 2.78 Å", "moved_from_there_Å": 0.36, "s_electrons_gained_in_r²SCAN": 0.08, "initial-state_shift_in_r²SCAN_eV": -0.28, "of_which_the_change_from_the_perfect_film_eV": -0.14, "shift_with_the_hole_eV": {"r²SCAN": -0.93, "LAK": -1.0, "HSE06": -1.03}}], "other_atoms_within_4_Å": {"columns": "the atom (and its neighbours), its distance from the defect in Å, its initial-state shift in r²SCAN, and the change in that from the perfect film, in eV", "rows": ["O 160 (InGaZn) 1.73 -0.19 0.02", "Zn 61 (4 O) 2.28 0.28 0.16", "Ga 41 (5 O) 2.33 0.09 -0.22", "O 74 (In2Ga2) 2.41 0.01 -0.32", "Ga 30 (5 O) 2.67 -0.06 0.03", "O 142 (Ga2Zn, was InGaZn) 2.76 0.18 0.30", "O 114 (InGa2Zn) 2.78 -0.06 -0.43", "Ga 38 (4 O) 3.22 0.29 -0.35", "O 87 (In2Ga) 3.28 -0.32 -0.58", "In 22 (6 O) 3.40 0.26 -0.17", "O 132 (In2Ga, was In2GaZn) 3.46 -0.48 -0.39", "O 92 (In3Zn, was In3Ga) 3.47 -0.11 -0.15", "O 96 (In3Zn) 3.48 0.45 0.18", "O 86 (InGa2Zn) 3.55 -0.35 -0.10", "In 2 (5 O) 3.55 0.14 -0.25", "O 83 (In2GaZn) 3.61 0.34 0.11", "Zn 55 (6 O) 3.73 -0.80 -0.24", "In 4 (6 O) 3.87 -0.32 -0.01", "Zn 49 (4 O) 3.88 0.35 0.07", "O 165 (In2Zn2) 3.95 -0.33 -0.23", "O 76 (In3) 3.96 -0.63 -0.11"]}, "initial-state_shifts_in_r²SCAN_of_the_cell's_95_O_other_than_a_hydroxyl's": {"mean_change_from_the_perfect_film_of_the_12_within_4_Å_eV": -0.14, "greatest_eV": {"here": 0.79, "at_the_same_sites_in_the_perfect_film": 0.81}, "number_over_+0.8_eV": {"here": 0, "at_the_same_sites_in_the_perfect_film": 1}}, "rough_addition_to_the_shifts_beside_the_defect_if_it_were_alone,_with_no_background_or_free_carriers,_as_a_point_charge_in_the_film's_calculated_static_permittivity_eV": -0.2, "mean_seconds_for_one_hole_on_16_vCPUs,_with_the_last_two_starting_from_r²SCAN's_orbitals": {"the start in PBEsol": 302, "r²SCAN": 554, "LAK": 648, "HSE06": 3774}, "run_times": ["r²SCAN ground state, with core levels and field gradients, in VASP, 2 runs (168 to 169 atoms): 541 to 704 s each on 16 vCPUs (AMD EPYC).", "single points with a core hole in r²SCAN, then LAK, then HSE06, in VASP, 3 runs (169 atoms): 4,073 to 6,189 s each on 16 vCPUs (AMD EPYC, Intel Xeon).", "LAK ground state, with core levels and field gradients, in VASP (169 atoms): 728 s on 16 vCPUs (AMD EPYC).", "HSE06 ground state, with core levels and field gradients, in VASP (169 atoms): 2,713 s on 16 vCPUs (Intel Xeon)."]}